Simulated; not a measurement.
{"material": "amorphous SiO₂/largely crystalline HfO₂ with an oxide layer of 75% Yb and 25% In", "family": "dipole layers between amorphous silica and largely crystalline hafnia", "design": {"dopant": "Yb", "codopant": "In", "share": 25}, "added_cations_1e14_per_cm2": {"In": 1.81, "Yb": 5.44}, "method": "Learned potentials made this structure. NEP89 quenched the two films, and PET-MAD relaxed them, and then, with every mass set to 25 u, melted the middle of the stack at 5000 K, held it at 3200 K for 4.5 ps, cooled it to 1400 K in 9 ps and then to 100 K, and relaxed it. r²SCAN in VASP at 420 eV (PAW, Γ point, dipole correction) then relaxed it for up to 12 steps, towards 0.12 eV/Å. Atoms tagged 0 stayed where the potentials put them, and those tagged 2 moved as one body. A threshold shift is the vacuum step of a blank, which is the same stack with a layer of HfO₂, less this stack's. The learned potential is poor for open 4f shells, so it melted Lu in place of Yb, and only the DFT relaxation tells the two apart. There Yb is trivalent, with its 4f electrons held in the core, so their levels are left out of the gap. Our DFT code has no PAW file of Eu, Gd or Yb with 4f in the core, so VASP calculated these cells. The undoped ones are our DFT code's.", "check_against_measurements": "This method missed its check: for six elements, differences between mean shifts were 0.32 V off, where 0.25 was allowed and predicting no change gives 0.44. That supports a large change's direction, and not its size. The other quantities are unchecked. No measured shift was compared for In. No measured shift was compared for Yb.", "limits": "There is no silicon channel, gate metal or fixed charge, and the layer was put at the interface by hand. The potentials have no explicit long-range electrostatics. PET-MAD's energies favour large dipoles more than r²SCAN's do, so it probably exaggerates differences between layers. The slab's free faces can set its gap. The melt's height is fixed by an assumed volume for each oxide, which the added thickness mostly repeats.", "note": "This is one small glass. Its step scatters from glass to glass by 0.6 to 1.2 V, depending on the layer, so only the mean of many is a prediction. A state's shares are of its weight inside VASP's PAW spheres, and another division would give other shares.", "zero_of_the_shifts": "The blank only adds HfO₂ to HfO₂, which should shift nothing, yet its vacuum step lies 0.26 ± 0.05 V from that of the stack with no layer, for an unknown cause. So the zero of these shifts is unsure by about that much, and those from the blank were mostly more negative than the measured ones. This layer's mean shift is negative from the blank and positive from the stack with no layer, so the calculation doesn't show which way it moves a threshold.", "threshold_shift_of_all_cells_V": {"mean": -0.165, "standard_error": 0.072, "cells": 125, "mean_from_the_stack_with_no_layer": 0.103}, "r2SCAN": {"vacuum_step_hafnia_less_silica_eV": -1.754, "slab_gap_eV": 3.64, "highest_filled_state_shares": {"O": 0.9, "Si": 0.0, "Hf": 0.0, "Yb": 0.1, "In": 0.0}, "lowest_empty_state_shares": {"O": 0.14, "Si": 0.0, "Hf": 0.84, "Yb": 0.0, "In": 0.01}, "threshold_shift_V": 1.02, "largest_force_left_eV_per_angstrom": 0.072, "dopants": {"In": {"effective_coordination_number": 4.75, "oxygen_bond_angstrom": 2.142, "share_of_its_oxygens_on_Si": 0.55, "share_of_its_oxygens_on_Hf": 0.55}, "Yb": {"effective_coordination_number": 5.18, "oxygen_bond_angstrom": 2.184, "share_of_its_oxygens_on_Si": 0.46, "share_of_its_oxygens_on_Hf": 0.54}}, "Si_O_Si_bridges": 40, "oxygens_on_one_Si": 16, "O_O_bonds": 0}, "structure_from_the_learned_potentials": {"cell_angstrom": [10.5, 10.5, 29.0], "elements": "O O Si O O O O O O O Si O O O Si Si O O Si Si O O Si Si O O Si O Si Si O Si Si Si Si Si O Si Si O Si O Si O O O O O Si O O O O O O Si O O O O O O O Si O O Si O O O O O O Hf Hf Hf O O O Hf O O O O O Hf O O O Hf Hf Hf O O O Hf O O O O O Hf O O O O O O O Hf O O O O Hf O Hf O O Hf Hf O O O Hf O O O O O Hf O Hf Hf Hf Hf O Hf O O O Hf O Hf O O Yb In O O O O O Yb Yb In O O O O Yb Yb O Yb", "tags": "10100010110100101111011010000011100011111111101011110000100000100001011122112221211122111112122221211212212122121111121221112222222111121112222111111111111111111111", "positions_angstrom": [[8.501, 8.913, 9.916], [10.096, 2.97, 5.998], [1.227, 9.87, 11.146], [10.276, 7.886, 8.122], [8.275, 9.634, 7.478], [0.673, 5.413, 7.24], [7.741, 3.2, 10.112], [6.567, 9.819, 5.333], [1.137, 6.398, 9.688], [1.951, 0.61, 11.802], [7.968, 6.648, 6.347], [4.169, 4.12, 13.02], [10.433, 0.871, 7.543], [6.603, 4.826, 8.339], [8.214, 5.594, 12.416], [10.237, 1.318, 5.988], [9.848, 5.596, 12.495], [7.786, 4.139, 16.34], [8.856, 10.27, 10.733], [2.359, 5.602, 10.367], [8.426, 7.992, 5.492], [3.37, 2.691, 11.007], [4.747, 3.304, 11.807], [3.906, 7.888, 7.897], [3.563, 6.538, 10.88], [9.047, 0.356, 5.364], [1.273, 0.52, 8.374], [5.052, 3.951, 6.518], [8.095, 9.594, 5.865], [8.754, 8.41, 8.43], [5.454, 4.255, 10.674], [3.691, 8.192, 10.95], [3.062, 2.88, 9.417], [2.573, 0.771, 5.834], [4.541, 2.48, 6.969], [5.128, 10.182, 5.998], [2.139, 8.569, 11.397], [0.823, 5.182, 12.964], [8.182, 7.917, 14.524], [7.816, 6.874, 13.345], [6.855, 4.589, 9.945], [4.741, 8.909, 11.901], [3.14, 0.228, 15.009], [2.77, 4.462, 9.272], [1.685, 4.819, 11.61], [2.347, 10.496, 7.27], [5.65, 1.992, 12.048], [4.578, 6.407, 7.748], [9.277, 2.709, 9.749], [10.079, 2.898, 11.157], [7.682, 5.708, 10.834], [9.121, 1.061, 9.721], [7.896, 7.128, 7.916], [5.435, 1.147, 6.68], [3.135, 2.264, 6.172], [9.962, 4.317, 6.961], [7.684, 0.172, 11.728], [4.354, 2.448, 8.575], [2.32, 7.533, 7.659], [6.473, 6.124, 5.99], [8.878, 5.3, 6.237], [1.109, 0.936, 5.153], [4.022, 8.55, 9.373], [0.96, 6.769, 8.134], [9.624, 3.639, 8.407], [4.681, 8.892, 6.884], [5.628, 5.337, 7.141], [1.786, 1.954, 9.035], [3.78, 10.468, 5.074], [10.169, 9.858, 11.628], [1.66, 3.679, 19.484], [1.088, 9.952, 9.515], [5.77, 5.713, 21.915], [7.025, 2.211, 23.496], [5.845, 5.56, 19.811], [5.836, 2.256, 19.744], [8.493, 5.715, 22.102], [5.771, 2.212, 21.914], [5.733, 0.462, 23.871], [3.483, 7.452, 17.89], [5.731, 7.468, 23.871], [2.424, 8.894, 18.97], [2.21, 9.564, 14.366], [2.768, 0.393, 16.579], [0.478, 3.964, 23.863], [9.609, 7.463, 22.389], [2.042, 7.551, 16.559], [10.212, 7.475, 20.178], [4.512, 4.006, 20.259], [3.312, 0.337, 18.46], [8.326, 0.392, 18.443], [7.027, 9.21, 23.496], [7.014, 0.534, 19.986], [3.245, 2.214, 22.11], [5.773, 9.208, 21.913], [9.608, 3.963, 22.388], [0.479, 0.463, 23.864], [7.047, 2.188, 18.119], [8.495, 9.212, 22.102], [4.214, 2.208, 18.372], [1.657, 0.73, 19.48], [4.357, 7.466, 22.401], [7.016, 3.918, 19.984], [8.174, 7.461, 23.919], [2.92, 3.963, 23.923], [4.913, 7.464, 20.134], [5.732, 3.966, 23.871], [1.536, 6.348, 13.81], [8.172, 3.963, 23.915], [1.77, 9.212, 23.496], [9.793, 3.995, 20.274], [0.478, 7.463, 23.864], [4.801, 9.39, 18.007], [9.622, 2.044, 18.238], [3.247, 4.089, 18.319], [2.369, 4.136, 16.665], [0.33, 2.207, 19.796], [0.521, 5.707, 21.907], [5.126, 3.79, 15.837], [1.771, 5.711, 23.495], [7.026, 5.713, 23.496], [9.961, 5.713, 18.128], [4.507, 0.406, 20.245], [4.7, 5.559, 18.082], [9.608, 0.464, 22.39], [3.243, 9.216, 22.11], [2.919, 0.464, 23.926], [3.244, 5.715, 22.109], [0.518, 2.211, 21.908], [8.174, 0.462, 23.918], [4.359, 0.464, 22.402], [9.758, 0.384, 20.282], [6.036, 9.128, 16.118], [0.578, 9.321, 19.706], [5.851, 9.303, 19.829], [4.359, 3.966, 22.399], [7.271, 0.056, 16.768], [1.225, 7.971, 14.871], [2.401, 6.072, 18.978], [0.52, 9.208, 21.908], [8.491, 2.212, 22.102], [1.772, 2.213, 23.495], [2.917, 7.463, 23.924], [0.615, 5.586, 19.726], [7.233, 5.986, 18.394], [3.032, 1.624, 14.233], [7.769, 2.326, 12.436], [1.458, 2.479, 12.152], [4.745, 10.226, 14.961], [9.891, 9.346, 18.093], [9.754, 8.225, 14.695], [7.148, 1.446, 14.156], [1.051, 3.749, 13.727], [6.707, 2.378, 15.949], [6.209, 5.587, 16.394], [8.809, 7.445, 18.022], [7.453, 8.804, 18.827], [7.065, 9.091, 14.304], [7.658, 7.462, 16.053], [4.924, 7.438, 16.332], [8.454, 4.004, 18.328], [5.89, 10.395, 12.925], [7.6, 4.281, 13.054], [3.238, 3.62, 14.84]]}, "structure_after_r2SCAN": {"cell_angstrom": [10.5, 10.5, 29.0], "elements": "O O Si O O O O O O O Si O O O Si Si O O Si Si O O Si Si O O Si O Si Si O Si Si Si Si Si O Si Si O Si O Si O O O O O Si O O O O O O Si O O O O O O O Si O O Si O O O O O O Hf Hf Hf O O O Hf O O O O O Hf O O O Hf Hf Hf O O O Hf O O O O O Hf O O O O O O O Hf O O O O Hf O Hf O O Hf Hf O O O Hf O O O O O Hf O Hf Hf Hf Hf O Hf O O O Hf O Hf O O Yb In O O O O O Yb Yb In O O O O Yb Yb O Yb", "tags": "10100010110100101111011010000011100011111111101011110000100000100001011122112221211122111112122221211212212122121111121221112222222111121112222111111111111111111111", "positions_angstrom": [[8.477, 8.912, 9.916], [10.096, 2.97, 5.998], [1.207, 9.842, 11.13], [10.276, 7.886, 8.122], [8.275, 9.634, 7.478], [0.673, 5.413, 7.24], [7.713, 3.22, 10.129], [6.567, 9.819, 5.333], [1.122, 6.392, 9.687], [1.955, 0.571, 11.784], [7.968, 6.648, 6.347], [4.076, 4.025, 13.067], [10.433, 0.871, 7.543], [6.603, 4.826, 8.339], [8.1, 5.614, 12.391], [10.237, 1.318, 5.988], [9.734, 5.65, 12.43], [7.386, 4.064, 16.392], [8.815, 10.266, 10.745], [2.33, 5.586, 10.375], [8.426, 7.992, 5.492], [3.329, 2.677, 11.009], [4.691, 3.28, 11.819], [3.906, 7.888, 7.897], [3.547, 6.509, 10.883], [9.047, 0.356, 5.364], [1.273, 0.52, 8.374], [5.052, 3.951, 6.518], [8.095, 9.594, 5.865], [8.754, 8.41, 8.43], [5.402, 4.238, 10.69], [3.661, 8.159, 10.944], [3.054, 2.871, 9.416], [2.573, 0.771, 5.834], [4.541, 2.48, 6.969], [5.128, 10.182, 5.998], [2.103, 8.528, 11.369], [0.685, 5.183, 12.921], [7.903, 7.86, 14.582], [7.646, 6.851, 13.354], [6.798, 4.587, 9.951], [4.692, 8.875, 11.918], [2.846, 0.187, 14.99], [2.748, 4.449, 9.283], [1.632, 4.836, 11.627], [2.347, 10.496, 7.27], [5.612, 1.974, 12.036], [4.578, 6.407, 7.748], [9.236, 2.71, 9.746], [10.054, 2.884, 11.146], [7.574, 5.75, 10.821], [9.055, 1.059, 9.732], [7.896, 7.128, 7.916], [5.435, 1.147, 6.68], [3.135, 2.264, 6.172], [9.962, 4.317, 6.961], [7.649, 0.147, 11.771], [4.354, 2.448, 8.575], [2.32, 7.533, 7.659], [6.473, 6.124, 5.99], [8.878, 5.3, 6.237], [1.109, 0.936, 5.153], [4.021, 8.535, 9.38], [0.96, 6.769, 8.134], [9.624, 3.639, 8.407], [4.681, 8.892, 6.884], [5.628, 5.337, 7.141], [1.783, 1.946, 9.03], [3.78, 10.468, 5.074], [10.148, 9.862, 11.62], [1.231, 3.608, 19.455], [1.065, 9.944, 9.504], [5.374, 5.643, 21.928], [6.629, 2.141, 23.509], [5.426, 5.487, 19.832], [5.415, 2.183, 19.757], [8.098, 5.645, 22.114], [5.375, 2.142, 21.927], [5.337, 0.392, 23.884], [3.114, 7.386, 17.953], [5.336, 7.398, 23.884], [2.032, 8.829, 18.996], [1.922, 9.506, 14.363], [2.484, 0.312, 16.57], [0.082, 3.894, 23.876], [9.214, 7.394, 22.402], [1.722, 7.506, 16.586], [9.826, 7.406, 20.204], [4.09, 3.944, 20.289], [2.918, 0.258, 18.468], [7.924, 0.321, 18.502], [6.632, 9.14, 23.509], [6.589, 0.469, 20.011], [2.85, 2.144, 22.123], [5.378, 9.139, 21.926], [9.212, 3.894, 22.401], [0.083, 0.393, 23.876], [6.638, 2.102, 18.148], [8.099, 9.143, 22.115], [3.79, 2.138, 18.419], [1.227, 0.659, 19.426], [3.962, 7.396, 22.414], [6.581, 3.841, 19.994], [7.779, 7.392, 23.932], [2.524, 3.894, 23.936], [4.501, 7.396, 20.152], [5.336, 3.896, 23.884], [1.351, 6.329, 13.844], [7.777, 3.894, 23.928], [1.374, 9.142, 23.509], [9.391, 3.92, 20.301], [0.082, 7.394, 23.876], [4.427, 9.334, 18.036], [9.206, 1.964, 18.286], [2.841, 4.02, 18.331], [2.013, 4.067, 16.659], [-0.066, 2.133, 19.817], [0.125, 5.638, 21.92], [4.766, 3.721, 15.907], [1.376, 5.641, 23.508], [6.631, 5.644, 23.509], [9.559, 5.632, 18.17], [4.088, 0.329, 20.27], [4.301, 5.484, 18.114], [9.213, 0.394, 22.403], [2.847, 9.146, 22.123], [2.523, 0.394, 23.938], [2.848, 5.645, 22.122], [0.122, 2.142, 21.921], [7.779, 0.392, 23.931], [3.963, 0.394, 22.415], [9.356, 0.314, 20.312], [5.662, 9.061, 16.107], [0.186, 9.263, 19.724], [5.444, 9.238, 19.85], [3.964, 3.896, 22.412], [6.87, -0.056, 16.835], [0.941, 7.924, 14.896], [1.994, 5.998, 18.989], [0.124, 9.139, 21.921], [8.095, 2.143, 22.115], [1.376, 2.143, 23.508], [2.522, 7.394, 23.937], [0.218, 5.506, 19.746], [6.833, 5.922, 18.448], [2.688, 1.612, 14.262], [7.721, 2.291, 12.497], [1.398, 2.427, 12.15], [4.463, 10.22, 14.926], [9.499, 9.289, 18.135], [9.472, 8.166, 14.815], [6.97, 1.425, 14.189], [0.857, 3.739, 13.677], [6.346, 2.295, 15.974], [5.824, 5.517, 16.449], [8.415, 7.379, 18.064], [7.083, 8.732, 18.933], [6.796, 9.041, 14.348], [7.297, 7.38, 16.074], [4.571, 7.392, 16.396], [8.052, 3.919, 18.374], [5.796, 10.39, 12.917], [7.536, 4.266, 13.004], [2.937, 3.624, 14.83]]}, "run_times": ["melt and quench of 2 cells with the learned potential PET-MAD, 64 runs (164 atoms): 4,088 to 6,541 s each on 4 vCPUs (AMD EPYC).", "r²SCAN relaxation in VASP, 127 runs (164 atoms): 902 to 9,894 s each on 16 vCPUs (AMD EPYC, Intel Xeon).", "HSE06 single point in VASP, 4 runs (164 atoms): 1,234 to 2,274 s each on 16 vCPUs (AMD EPYC).", "r²SCAN relaxation in VASP, with no result as it passed its time limit: 24,004 s on 16 vCPUs (AMD EPYC)."]}